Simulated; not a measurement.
{"formula": "Pt7AlSn2", "space_group": "I4/mmm", "property": "relaxed structure and formation energy", "method": {"name": "r²SCAN", "program": "our DFT code", "known_error": "On alloys and other crystals with few anions or none in our tests, it missed measured formation enthalpies by 0.05 eV per atom and volumes by 1.5% on average. Its competing phases and elements may have used any of our builds. Put on one zero, their energies agreed within 0.13 meV per atom in nine of ten, but about one magnetic run in fifty ended in another state."}, "notes": ["The values with spin–orbit coupling rest on a further run, with no atom moved. All the others leave it out. In our tests on six compounds, our DFT code and VASP differed by 0.01 eV per atom on average in the coupling's effect on the formation energy.", "The hull is built from a list of measured and predicted phases of these elements, in the same method. Most of those were relaxed by a learned potential and then loosely by DFT, which in a few left the potential's cell as it was.", "In our tests the cohesive energies of 22 transition metals missed by 0.4 eV per atom on average, and a compound carries its elements' errors in proportion.", "The states at the Fermi level are averaged over about 0.1 eV.", "A label such as Pt1 counts that element's sites, in the structure's order.", "The formation energy is relative to fcc Pt, fcc Al and grey Sn.", "Our list of phases has no other structure of this formula, so none was compared.", "r²SCAN puts grey tin, the reference for Sn, about 0.1 eV per atom too far below white tin, the metal (against the real difference in Mehl et al., arXiv:2010.07168). So a metal's formation energy can be about 0.1 eV too high for each Sn atom, as our fit to measured intermetallics also finds, with a wide scatter. That changes its energy above the hull only where elemental Sn is a competing phase."], "structure": {"cell": {"a": 3.939, "c": 22.568}, "sites": [["Pt", "2a", 0, 0, 0], ["Pt", "4d", 0, 0.5, 0.25], ["Pt", "8g", 0, 0.5, 0.0842], ["Al", "2b", 0, 0, 0.5], ["Sn", "4e", 0, 0, 0.1678]], "relaxed_in": "r²SCAN", "before_relaxation": {"source": "a guess, made by putting other elements into a known structure and scaling its cell", "space_group": "I4/mmm", "cell": {"a": 4.126, "c": 20.59}, "sites": [["Pt", "2a", 0, 0, 0], ["Pt", "4d", 0, 0.5, 0.25], ["Pt", "8g", 0, 0.5, 0.1009], ["Al", "2b", 0, 0, 0.5], ["Sn", "4e", 0, 0, 0.174]]}}, "values": {"formation_energy_eV_per_atom": -0.507, "energy_above_hull_meV_per_atom": 66, "cohesive_energy_eV_per_atom": 5.49, "band_gap_eV": 0.0, "states_at_fermi_level_per_eV_per_atom": 0.48, "unenhanced_sommerfeld_coefficient_mJ_per_K2_per_mol_of_atoms": 1.14, "density_g_per_cm3": 15.46, "volume_Å3_per_atom": 17.5, "magnetic_order": "none", "formation_energy_with_spin_orbit_eV_per_atom": -0.468, "band_gap_with_spin_orbit_eV": 0.0, "states_at_fermi_level_with_spin_orbit_per_eV_per_atom": 0.5, "dimensions_of_bonding": 3, "is_polar": false, "nearest_neighbours_Å": {"Pt–Sn": 2.71, "Pt–Al": 2.74, "Pt–Pt": 2.74}, "neighbours": {"Pt1": "8 Pt at 2.74 Å and 4 Al at 2.78 Å [cuboctahedron]", "Pt2": "4 Sn at 2.71 Å and 4 Pt at 2.78 Å", "Pt3": "2 Sn at 2.73 Å, 6 Pt (2 at 2.74 and 4 at 2.78 Å) and 2 Al at 2.74 Å", "Al": "12 Pt (8 at 2.74 and 4 at 2.78 Å) [cuboctahedron]", "Sn": "8 Pt (4 at 2.71 and 4 at 2.73 Å) [distorted cube]"}, "shortest_distances_of_other_pairs_Å": {"Al–Al": 3.94, "Sn–Sn": 3.94}, "lowest_mixture_of_other_formulas": [{"formula": "Pt9AlSn2", "space_group": "P4/mmm", "share_of_atoms": 0.6, "formation_energy_eV_per_atom": -0.508, "structure_is_from": "Alexandria"}, {"formula": "Pt3Al", "space_group": "P4/mbm", "share_of_atoms": 0.2, "formation_energy_eV_per_atom": -0.736, "structure_is_from": "the Materials Project"}, {"formula": "PtSn", "space_group": "P6_3/mmc", "share_of_atoms": 0.2, "formation_energy_eV_per_atom": -0.607, "structure_is_from": "the Materials Project"}], "energy_above_that_mixture_meV_per_atom": 66}, "notes_on_the_results": {"notes": ["DFT reaches this structure both by itself and after a learned potential has taken the relaxation's first steps. No distortion of lower symmetry was looked for, except any that an order of spins or orbitals brings, so the crystal may be unstable against one.", "No lower state came from starting with parallel spins."]}, "run_times": {"relaxation_and_ground_state": ["The learned potential PET-MAD, first guess at the structure, which DFT may not use (10 atoms): 11 s on 4 vCPUs (AMD EPYC).", "Our DFT code, r²SCAN single point, 6 runs (10 atoms): from 5 s (243 k-points, light settings) to 17 s (243 k-points, spin-polarised, light settings) on 4 vCPUs (AMD EPYC), summing to 69 s.", "Our DFT code, r²SCAN relaxation, 2 runs (10 atoms): 10 s (256 k-points, 5 steps) and 13 s (675 k-points, 4 steps) on 16 vCPUs (AMD EPYC).", "Our DFT code, r²SCAN relaxation, 2 runs (10 atoms, 100 k-points): 11 s (7 steps) and 12 s (2 steps) on 4 vCPUs (AMD EPYC).", "Our DFT code, r²SCAN single point with band energies (10 atoms, 256 k-points, bands at 119 k-points): 9 s on 16 vCPUs (AMD EPYC).", "Our DFT code, r²SCAN single point with density of states (10 atoms, 144 k-points, 1,152-point k-mesh for the density of states): 13 s on 4 vCPUs (AMD EPYC).", "Our DFT code, r²SCAN+SOC single point with density of states (10 atoms, 144 k-points, 1,152-point k-mesh for the density of states): 27 s on 16 vCPUs (AMD EPYC).", "Together these used 23 vCPU-minutes."]}}